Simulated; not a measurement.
{"formula": "C8H15NO6", "space_group": "P1", "property": "effective masses", "method": {"name": "r²SCAN+rVV10 without spin–orbit coupling or phonons, as the bare bands' conductivity masses, averaged over each edge's carriers at 300 K", "program": "The DFT code and BoltzTraP2 26.3.1"}, "notes": ["A carrier's mass is the harmonic mean over directions.", "The distance to the next band is the least at one k-point, among the states within 0.1 eV of the edge.", "A density-of-states mass gives the effective density of states at 300 K, and can lie under the conductivity mass where a band isn't parabolic.", "Values are capped at 50 mₑ. A heavier mass is only rough, and the interpolation's noise can make it far too light.", "Coordinates of k are in the reciprocal axes of the conventional cell.", "The remaining notes are on the crystal's structure and ground state.", "In a crystal of molecules, the gap in r²SCAN+rVV10 was typically 35 to 45% narrower than by G₀W₀ in our tests."], "values": {"electron_mass_mₑ": 12, "electron_masses_by_direction_mₑ": {"along a": 4.2, "normal to the ab plane": "over 50", "normal to the ac plane": "over 50"}, "electron_density_of_states_mass_mₑ": 11, "effective_density_of_conduction_states_at_300_K_per_cm3": 9e+20, "conduction_bottom_at": "Γ", "distance_to_the_next_conduction_band_eV": 0.07, "hole_mass_mₑ": 4.7, "hole_masses_by_direction_mₑ": {"along a": 1.6, "at 5° from the normal to the ac plane": "over 50", "at 5° from the normal to the ab plane": "over 50"}, "hole_density_of_states_mass_mₑ": 7.0, "effective_density_of_valence_states_at_300_K_per_cm3": 4.7e+20, "valence_top_at": "zone-boundary point k = (0.5, 0.5, 0.5)", "distance_to_the_next_valence_band_eV": 0.05}, "structure": {"cell": {"a": 5.612, "b": 9.651, "c": 9.497, "alpha": 88.55, "beta": 78.86, "gamma": 81.01}, "sites": [["C", "1a", 0, 0, 0], ["C", "1a", -0.0085, 0.1848, 0.7294], ["C", "1a", 0.1097, 0.8662, 0.0659], ["C", "1a", 0.2395, 0.3153, 0.3671], ["C", "1a", 0.2859, 0.3865, 0.0544], ["C", "1a", 0.4486, 0.4714, 0.7181], ["C", "1a", 0.4809, 0.6603, 0.5375], ["C", "1a", 0.4858, 0.8535, 0.3502], ["C", "1a", 0.5213, 0.4491, 0.0615], ["C", "1a", 0.6276, 0.5543, 0.6234], ["C", "1a", 0.6351, 0.7336, 0.4177], ["C", "1a", 0.6776, 0.0475, 0.6708], ["C", "1a", 0.7738, 0.6247, 0.7127], ["C", "1a", 0.7917, 0.097, 0.7903], ["C", "1a", 0.892, 0.9683, 0.8708], ["C", "1a", 1.0103, 0.2494, 0.356], ["H", "1a", 0.0368, 0.9027, 0.7967], ["H", "1a", 0.0681, 0.2281, 0.813], ["H", "1a", 0.1442, 0.0653, 0.9698], ["H", "1a", 0.1419, 0.1216, 0.6567], ["H", "1a", 0.229, 1.0108, 0.3978], ["H", "1a", 0.3515, 0.7031, 0.0228], ["H", "1a", 0.3139, 0.5415, 0.7933], ["H", "1a", 0.3478, 0.4181, 0.6539], ["H", "1a", 0.3698, 0.7415, 0.6109], ["H", "1a", 0.3546, 0.6082, 0.4909], ["H", "1a", 0.5876, 0.2717, 0.3658], ["H", "1a", 0.5453, 0.3919, 0.7796], ["H", "1a", 0.5346, -0.016, 0.7132], ["H", "1a", 0.6519, 0.7021, 0.7861], ["H", "1a", 0.5953, 0.1359, 0.6133], ["H", "1a", 0.6587, 0.6204, 0.2275], ["H", "1a", 0.646, 0.1621, 0.8648], ["H", "1a", 0.663, 0.0232, 0.1418], ["H", "1a", 0.7564, 0.4803, 0.5491], ["H", "1a", 0.7477, 0.1782, 0.0802], ["H", "1a", 0.7746, 0.7797, 0.4588], ["H", "1a", 0.7463, 0.9045, 0.9074], ["H", "1a", 0.8182, 0.9839, 0.5925], ["H", "1a", 0.8692, 0.5473, 0.777], ["H", "1a", 0.8316, 0.537, 0.338], ["H", "1a", 0.9159, 0.6769, 0.2441], ["H", "1a", 0.9137, 0.6778, 0.6462], ["H", "1a", 0.8804, 0.0857, 0.2051], ["H", "1a", 0.917, 0.2736, 0.6687], ["H", "1a", 0.9432, 0.4325, 0.0482], ["O", "1a", 0.0275, 0.1189, 0.3479], ["O", "1a", 0.0421, 0.8354, 0.1909], ["O", "1a", 0.0928, 0.4813, 0.051], ["O", "1a", 0.2296, 0.4422, 0.3688], ["O", "1a", 0.2797, 0.7899, 0.9735], ["O", "1a", 0.2884, 0.26, 0.0552], ["O", "1a", 0.3265, 0.9319, 0.4459], ["O", "1a", 0.4355, 0.2227, 0.3695], ["O", "1a", 0.5056, 0.5775, 0.0843], ["O", "1a", 0.5184, 0.8722, 0.2209], ["O", "1a", 0.7162, 0.3622, 0.0463], ["O", "1a", 0.8199, 0.3359, 0.3518], ["N", "1a", 0.7686, 0.6345, 0.3006], ["N", "1a", 0.8089, 0.0776, 0.113]], "relaxed_in": "r²SCAN+rVV10", "starting_structure": "a measured one from the Crystallography Open Database"}, "ground_state": {"method": "r²SCAN+rVV10", "program": "dft", "energy_above_hull_meV_per_atom": 116, "magnetic_order": "none"}, "notes_on_the_results": {"notes": ["Electrons, whose edge lies at Γ: 4.21 mₑ along a, 160 normal to the ab plane and 1100 normal to the ac plane, with a harmonic mean of 12.2. Their density-of-states mass, with all bands and valleys, is 10.8 mₑ. At the edge's own wavevector, the next band lies 0.11 eV higher. Among the states within 0.1 eV of the edge, that vertical distance falls to about 0.07 eV.", "Holes, whose edge lies at the zone-boundary point k = (0.5, 0.5, 0.5): 1.62 mₑ along a, 82 at 5° from the normal to the ac plane and 350 at 5° from the normal to the ab plane, with a harmonic mean of 4.73. Their density-of-states mass, with all bands and valleys, is 7.03 mₑ. At the edge's own wavevector, the next band lies 0.08 eV lower. Among the states within 0.1 eV of the edge, that vertical distance falls to about 0.05 eV.", "The remaining notes are on the crystal's structure and ground state.", "Its volume ends 7% smaller than in the measured structure from which it began. The calculation leaves out thermal and zero-point expansion."], "on_the_method": {"known_error": "We have no test on crystals of molecules or on bands as narrow as its electrons' and holes', whose masses depend strongly on the functional, and whose real carriers often hop as small polarons."}}, "run_times": {"this_property": ["r²SCAN+rVV10 single point with band energies, 6 runs (60 atoms, 24 k-points): from 8 s (bands at 1 k-point) to 2.2 min (bands at 320 k-points) on 16 vCPUs, summing to 5.9 min.", "BoltzTraP2, band interpolation and Boltzmann transport (60 atoms, 5 bands, 427 irreducible k-points): 5 s on 4 vCPUs (AMD EPYC).", "Together these used 94 vCPU-minutes."]}}